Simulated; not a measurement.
{"formula": "Na2CdSe2", "space_group": "P3m1", "property": "orbital make-up of the electronic states", "method": {"name": "r²SCAN+rVV10, with Löwdin's projections of the states", "program": "our DFT code", "known_error": "In our tests on 61 crystals, our DFT code and VASP agreed within 0.05 eV on a centre and 1 point on a share nine times in ten, but another choice of orbitals often changes a share by 10 to 60% of itself, and typically moves a centre by 0.1 eV, or by 0.3 for an early metal's d and 0.7 for a metal's p."}, "notes": ["Our DFT code projects the states on free atoms' orbitals, made orthogonal by Löwdin's method, and our own script averages over energy, so counts and shares are approximate.", "A shell's centre is the mean energy of the middle 80% of its filled states, over all its element's atoms, and its marks are the means around their 10% and 90% points. Its count includes its share of the bonds, so a formally empty shell has one too.", "In our tests against measurement (in arXiv:1505.05245 and arXiv:2007.11150), r²SCAN put the d states of Zn and Cd 1.6 to 3.2 eV too high.", "Energies are from the valence-band top, and states are counted down to −17 eV. A shell may have gaps between its marks, so its centre is a mean and needn't be a level. Weight in a distant band can pull a mark far out, and the centre too.", "The shares of the highest filled and the lowest empty state are means over any states that are degenerate with them. Those within 0.3 eV can differ, since a flatter band nearby can outweigh that state.", "These states are calculated without spin–orbit coupling, which would split Se 4p."], "caution": "Some of these results are doubtful; see the notes after them.", "structure": {"cell": {"a": 4.51, "c": 6.975}, "sites": [["Na", "1a", 0, 0, 0], ["Na", "1b", "1/3", "2/3", 0.3183], ["Cd", "1c", "2/3", "1/3", 0.72], ["Se", "1a", 0, 0, 0.5828], ["Se", "1c", "2/3", "1/3", 0.102]], "relaxed_in": "r²SCAN+rVV10", "starting_structure": "a calculated one, made by putting other elements into a structure from the Materials Project or the Crystallography Open Database and relaxing it with the learned potential PET-OMat"}, "values": {"filled_shells": {"Cd 4d": {"electrons_per_atom": 10.0, "centre_eV": -7.97, "lower_mark_eV": -8.1, "upper_mark_eV": -7.8}, "Se 4p": {"electrons_per_atom": 5.2, "centre_eV": -1.39, "lower_mark_eV": -3.2, "upper_mark_eV": -0.4}}, "shares_within_0.3_eV_of_the_valence_band_top_percent": {"Se 4p": 97, "Cd 4d": 1, "the rest": 2}, "shares_within_0.3_eV_of_the_conduction_band_bottom_percent": {"Se 4p": 17, "the rest": 83}, "shares_of_the_highest_filled_state_percent": {"Se 4p": 96, "Cd 4d": 2, "the rest": 1}, "shares_of_the_lowest_empty_state_percent": {"Se 4p": 9, "the rest": 91}}, "ground_state": {"method": "r²SCAN+rVV10", "program": "our DFT code", "energy_above_hull_meV_per_atom": 32, "magnetic_order": "none"}, "notes_on_the_results": {"notes": ["At the conduction-band bottom the band is so light that few k-points lie near it, so the shares within 0.3 eV of it may be off by 10 points.", "The rest of the states lies in shells that aren't named, such as most elements' outer s, or in no orbital, as between the atoms. At the conduction-band bottom it is so large that the named shells are a poor description. Most metals' empty p shells aren't projected on, so their neighbours' counts and shares take in part of that weight.", "The remaining notes are on the crystal's structure and ground state.", "At its size, the gap in r²SCAN+rVV10 is typically 20 to 40% too narrow, by our tests, and can be under half the real one."]}, "run_times": {"this_property": ["Our DFT code, r²SCAN+rVV10 single point with density of states (5 atoms, 196 k-points, 1,568-point k-mesh for the density of states): 8 s on 16 vCPUs (Intel Xeon)."]}}